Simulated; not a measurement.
{"material": "CoIn₂ on ZnO(0001)", "family": "contacts to zinc oxide and gallium oxide", "design": {"semiconductor": "ZnO", "face": "(0001)", "contact": "CoIn2"}, "name": "CoIn₂ on ZnO(0001)", "semiconductor": "ZnO", "semiconductor_face": "(0001)", "contact": "CoIn2", "contact_structure": "relaxed from COD 2106591", "contact_space_group": "Fddd", "spin": "parallel moments", "terminating_element": null, "segregated_element": null, "method": "Periodic cells of alternating semiconductor and contact, each with two interfaces and its own orientation of the contact, which takes the strain. The learned potential PET-MAD chose each cell's endings and arrangement. Our DFT code then relaxed all but the semiconductor's middle in r²SCAN (PAW, 480 eV). A barrier joins r²SCAN's Fermi level to the bulk's HSE06 band edges through the electrostatic potential in that middle, with spin–orbit coupling in the valence edge. It is the named face's, and the interface energy is the mean of that face's and the opposite one's. The interface energy is against the bulk semiconductor and the strained contact, whose strain energy is the learned potential's, at the chemical potentials given, which are in the middle of any range that is left free, and against the pure element for any added atoms. That with no reservoir has each cell at the potentials that favour it least, of those that the two crystals allow. A relaxation has settled once its forces are under 0.12 eV/Å and the next step promises under 0.03 eV, or once they are under 0.35 eV/Å and two steps have gained under 0.03 eV.", "check_against_measurements": {"summary": "This method failed its comparison with measurements on such contacts. Against published electron barriers of 28 contacts on ZnO and β-Ga₂O₃, it was 0.57 eV off (root mean square), and 0.28 eV too low on average. The difference between two contacts was 0.75 eV off, which is worse than the 0.25 eV of predicting none, as it makes barriers vary with the metal far more than measured ones do. Compounds and interface energies are unchecked. That comparison came before the search was made to favour stoichiometric faces, and a rerun of most of its cases was still worse than predicting none. The calculated gaps of ZnO and β-Ga₂O₃ are only 2.50 and 4.19 eV, against a measured 3.35 (as quoted in Allen's thesis, University of Canterbury, 2008) and 4.88 (as quoted by Mock et al., Physical Review B 96, 245205, 2017), so hole barriers are probably too low. So these values are this method's, and aren't known to be a real contact's.", "properties": {}}, "notes": ["on this polar face the barrier is rough, as the potential's slope in the semiconductor's middle is followed in a straight line to the face", "every interface is clean and at 0 K; the search lets the outer 3 to 4 Å of each crystal mix, which for a reactive metal can take up most or all of the contact, as that may be only 11 Å thick", "the search is short and can miss the lowest arrangement, and the barriers have no image lowering or band bending", "the k-mesh is shifted to leave out the zone's centre, so states at a band's very edge aren't sampled; a negative barrier means that the Fermi level lies in the band, and its size is rough", "VASP supplied the band edges' small steps from the k-mesh to the true extrema, and the spin–orbit shift", "in choosing the cells, any more or less O than a stoichiometric face has was priced at whichever end of the semiconductor's range of chemical potentials favours it least", "the learned potential has no spin; in r²SCAN the moments were set parallel and no other order was tried, though the real crystal may be antiferromagnetic or nonmagnetic", "the search could add or remove outer atoms, so the element that meets the contact needn't be the one that usually ends this face"], "caution": "Some of these results are doubtful; see the notes after them.", "electron_barrier_eV": -0.15, "hole_barrier_eV": 2.65, "hse06_band_gap_eV": 2.5, "interface_energy_J_per_m2": 0.82, "interface_energy_with_no_reservoir_J_per_m2": 0.82, "values_are": "means over the cells", "cells_without_a_result": 0, "barrier_standard_error_eV": 0.27, "barrier_standard_error_is": "from these cells' scatter", "chemical_potentials_against_the_elements_eV": {"Zn": -1.64, "O": -1.64, "Co": 0.04, "In": 0.04}, "cells": [{"contact_face": "(011)", "contact_strains_percent": [3.1, -3.4], "area_angstrom2": 54.5, "formula": "Co11In29O54Zn54", "electron_barrier_eV": 0.12, "hole_barrier_eV": 2.38, "interface_energy_J_per_m2": 0.81, "rough_electron_barrier_at_the_opposite_face_eV": 0.04, "k_mesh": [6, 4, 1], "largest_force_eV_per_angstrom": 0.133, "relaxation_settled": false, "thickest_mixed_layer_angstrom": 0.0, "contact_atoms": 40, "contact_atoms_over_3.6_angstrom_from_the_semiconductors": 29, "structure_from_the_learned_potential": {"lattice_angstrom": [[0.0, 5.61, 0.0], [-9.716, 0.0, 0.0], [0.658, -3.086, 38.36]], "species": ["In", "In", "Co", "Co", "In", "In", "In", "In", "In", "In", "O", "O", "O", "O", "O", "O", "Zn", "Zn", "Zn", "Zn", "Zn", "Zn", "O", "O", "O", "O", "O", "O", "Zn", "Zn", "Zn", "Zn", "Zn", "Zn", "O", "O", "O", "O", "O", "O", "Zn", "Zn", "Zn", "Zn", "Zn", "Zn", "O", "O", "O", "O", "O", "O", "Zn", "Zn", "Zn", "Zn", "Zn", "Zn", "O", "O", "O", "O", "O", "O", "Zn", "Zn", "Zn", "Zn", "Zn", "Zn", "O", "O", "O", "O", "O", "O", "Zn", "Zn", "Zn", "Zn", "Zn", "Zn", "O", "O", "O", "O", "O", "O", "Zn", "Zn", "Zn", "Zn", "Zn", "Zn", "Zn", "Zn", "O", "O", "Zn", "O", "O", "O", "O", "Zn", "Zn", "Zn", "Zn", "O", "O", "Zn", "O", "Zn", "Zn", "O", "O", "O", "Zn", "Zn", "In", "In", "In", "Co", "In", "In", "Co", "In", "In", "Co", "In", "In", "In", "In", "Co", "Co", "In", "In", "In", "In", "Co", "Co", "In", "In", "In", "In", "Co", "Co", "In", "In"], "cartesian_positions_angstrom": [[-5.994, 3.768, -15.17], [-1.126, 5.127, -15.043], [-3.301, 3.792, -14.715], [-8.145, 5.087, -14.742], [-8.902, 1.931, -14.351], [-1.729, 2.514, -13.048], [-6.475, 0.358, -13.013], [-3.359, 5.575, -12.956], [-4.708, 2.587, -12.907], [-8.938, 4.243, -12.5], [-8.153, 2.953, -10.81], [-1.616, 2.755, -10.819], [-9.644, 5.486, -10.801], [-3.212, 5.573, -10.76], [-6.503, 0.064, -10.777], [-4.847, 2.844, -10.748], [-9.682, 1.796, -10.237], [-6.541, 1.968, -10.175], [-1.591, 4.623, -10.14], [-4.879, 4.719, -10.123], [-3.23, 1.849, -10.107], [-8.005, 4.737, -9.905], [-9.709, 1.846, -8.239], [-6.492, 1.892, -8.2], [-4.866, 4.69, -8.163], [-1.613, 4.66, -8.177], [-3.241, 1.864, -8.157], [-8.081, 4.686, -8.009], [-1.6, 2.785, -7.534], [-4.866, 2.813, -7.527], [-3.228, 5.597, -7.515], [-8.121, 2.77, -7.496], [-0.032, 0.014, -7.49], [-6.44, 0.049, -7.468], [-6.468, 0.013, -5.518], [-8.103, 2.8, -5.539], [-3.235, -0.001, -5.551], [-4.857, 2.808, -5.56], [-0.009, 0.004, -5.533], [-1.617, 2.801, -5.566], [-8.098, 4.677, -4.904], [-0.007, 1.871, -4.889], [-4.85, 4.672, -4.895], [-6.474, 1.885, -4.889], [-1.624, 4.665, -4.897], [-3.239, 1.87, -4.905], [-8.097, 4.675, -2.929], [0.0, 1.87, -2.929], [-4.858, 4.675, -2.929], [-6.478, 1.87, -2.929], [-1.619, 4.675, -2.929], [-3.239, 1.87, -2.929], [-6.478, 0.0, -2.296], [-8.097, 2.805, -2.296], [-3.239, 0.0, -2.296], [-4.858, 2.805, -2.296], [0.0, 0.0, -2.296], [-1.619, 2.805, -2.296], [-6.478, 0.0, -0.316], [-8.097, 2.805, -0.316], [-3.239, 0.0, -0.316], [-4.858, 2.805, -0.316], [0.0, 0.0, -0.316], [-1.619, 2.805, -0.316], [-8.097, 4.675, 0.316], [0.0, 1.87, 0.316], [-4.858, 4.675, 0.316], [-6.478, 1.87, 0.316], [-1.619, 4.675, 0.316], [-3.239, 1.87, 0.316], [-8.097, 4.675, 2.296], [0.0, 1.87, 2.296], [-4.858, 4.675, 2.296], [-6.478, 1.87, 2.296], [-1.619, 4.675, 2.296], [-3.239, 1.87, 2.296], [-6.478, 0.0, 2.929], [-8.097, 2.805, 2.929], [-3.239, 0.0, 2.929], [-4.858, 2.805, 2.929], [0.0, 0.0, 2.929], [-1.619, 2.805, 2.929], [-6.477, 0.002, 4.911], [-8.101, 2.801, 4.922], [-3.243, -0.003, 4.917], [-4.866, 2.803, 4.917], [-0.001, 0.011, 4.913], [-1.61, 2.804, 4.922], [-8.099, 4.677, 5.504], [0.003, 1.866, 5.554], [-4.866, 4.673, 5.521], [-6.484, 1.863, 5.53], [-1.615, 4.679, 5.51], [-3.24, 1.872, 5.502], [-1.634, 2.827, 8.081], [-3.245, 0.005, 8.073], [-6.486, 1.853, 7.529], [-8.1, 4.683, 7.489], [-9.699, -0.034, 8.156], [-1.61, 4.692, 7.505], [0.004, 1.86, 7.566], [-4.872, 4.671, 7.516], [-3.239, 1.879, 7.498], [-4.864, 2.795, 8.091], [-6.499, -0.02, 8.15], [-8.08, 2.838, 8.111], [-1.64, 4.71, 10.785], [-9.691, 5.586, 10.174], [-6.495, -0.042, 10.142], [-3.233, 1.87, 10.759], [-8.095, 2.874, 10.108], [-9.702, 1.878, 10.453], [-4.848, 4.655, 10.678], [-4.867, 2.774, 10.099], [-1.617, 2.859, 10.095], [-3.259, 5.623, 10.06], [-8.092, 4.679, 11.125], [-6.494, 1.847, 10.692], [-2.062, 0.722, 13.104], [-3.369, 3.38, 13.178], [-7.486, 1.972, 13.187], [-8.07, -0.858, 13.668], [-5.622, -0.51, 13.453], [-10.197, -2.076, 13.772], [-2.053, 2.199, 15.397], [-9.525, 0.722, 15.231], [-4.661, 1.78, 15.294], [-6.908, 0.594, 15.495], [-7.35, -2.207, 15.801], [-2.634, -0.552, 15.912], [-5.279, -0.754, 17.265], [-10.142, -2.057, 17.221], [-5.92, 2.093, 17.616], [-1.034, 0.82, 17.59], [-3.241, 2.234, 17.875], [-8.101, 0.683, 17.882], [-7.368, -2.108, 19.287], [-2.492, -0.592, 19.255], [-4.697, -2.033, 19.592], [-9.571, -0.704, 19.559], [-5.278, 0.822, 19.83], [-0.471, 2.099, 19.843], [-3.248, 2.34, 21.614], [-8.129, 0.562, 21.418], [-3.856, -0.574, 21.53], [-8.735, -2.201, 21.628], [-1.271, -0.795, 21.962], [-6.052, -2.071, 21.939]]}, "structure_relaxed_in_r2scan": {"lattice_angstrom": [[0.0, 5.61, 0.0], [-9.716, 0.0, 0.0], [0.395, -3.142, 38.534]], "species": ["In", "In", "Co", "Co", "In", "In", "In", "In", "In", "In", "O", "O", "O", "O", "O", "O", "Zn", "Zn", "Zn", "Zn", "Zn", "Zn", "O", "O", "O", "O", "O", "O", "Zn", "Zn", "Zn", "Zn", "Zn", "Zn", "O", "O", "O", "O", "O", "O", "Zn", "Zn", "Zn", "Zn", "Zn", "Zn", "O", "O", "O", "O", "O", "O", "Zn", "Zn", "Zn", "Zn", "Zn", "Zn", "O", "O", "O", "O", "O", "O", "Zn", "Zn", "Zn", "Zn", "Zn", "Zn", "O", "O", "O", "O", "O", "O", "Zn", "Zn", "Zn", "Zn", "Zn", "Zn", "O", "O", "O", "O", "O", "O", "Zn", "Zn", "Zn", "Zn", "Zn", "Zn", "Zn", "Zn", "O", "O", "Zn", "O", "O", "O", "O", "Zn", "Zn", "Zn", "Zn", "O", "O", "Zn", "O", "Zn", "Zn", "O", "O", "O", "Zn", "Zn", "In", "In", "In", "Co", "In", "In", "Co", "In", "In", "Co", "In", "In", "In", "In", "Co", "Co", "In", "In", "In", "In", "Co", "Co", "In", "In", "In", "In", "Co", "Co", "In", "In"], "cartesian_positions_angstrom": [[-5.955, 3.781, -15.246], [-1.044, 5.141, -15.124], [-3.285, 3.77, -14.79], [-8.129, 5.095, -14.738], [-8.797, 2.009, -14.438], [-1.718, 2.437, -13.067], [-6.45, 0.337, -13.002], [-3.27, 5.551, -12.991], [-4.712, 2.6, -12.928], [-9.012, 4.278, -12.512], [-8.168, 2.953, -10.801], [-1.626, 2.751, -10.78], [-9.652, 5.485, -10.755], [-3.217, 5.562, -10.736], [-6.499, 0.061, -10.741], [-4.844, 2.835, -10.731], [-9.691, 1.803, -10.244], [-6.546, 1.972, -10.193], [-1.605, 4.616, -10.13], [-4.875, 4.714, -10.126], [-3.235, 1.833, -10.108], [-8.005, 4.725, -9.908], [-9.712, 1.847, -8.221], [-6.498, 1.893, -8.193], [-4.87, 4.688, -8.146], [-1.616, 4.658, -8.148], [-3.247, 1.859, -8.139], [-8.082, 4.685, -7.999], [-1.605, 2.781, -7.543], [-4.871, 2.811, -7.539], [-3.234, 5.594, -7.519], [-8.123, 2.772, -7.502], [-0.03, 0.014, -7.496], [-6.444, 0.052, -7.479], [-6.469, 0.01, -5.513], [-8.104, 2.796, -5.529], [-3.237, -0.006, -5.54], [-4.86, 2.804, -5.555], [-0.01, 0.0, -5.524], [-1.619, 2.796, -5.559], [-8.097, 4.675, -4.914], [-0.009, 1.868, -4.897], [-4.853, 4.668, -4.904], [-6.475, 1.882, -4.897], [-1.624, 4.661, -4.907], [-3.241, 1.867, -4.915], [-8.097, 4.675, -2.929], [0.0, 1.87, -2.929], [-4.858, 4.675, -2.929], [-6.478, 1.87, -2.929], [-1.619, 4.675, -2.929], [-3.239, 1.87, -2.929], [-6.478, 0.0, -2.296], [-8.097, 2.805, -2.296], [-3.239, 0.0, -2.296], [-4.858, 2.805, -2.296], [0.0, 0.0, -2.296], [-1.619, 2.805, -2.296], [-6.478, 0.0, -0.316], [-8.097, 2.805, -0.316], [-3.239, 0.0, -0.316], [-4.858, 2.805, -0.316], [0.0, 0.0, -0.316], [-1.619, 2.805, -0.316], [-8.097, 4.675, 0.316], [0.0, 1.87, 0.316], [-4.858, 4.675, 0.316], [-6.478, 1.87, 0.316], [-1.619, 4.675, 0.316], [-3.239, 1.87, 0.316], [-8.097, 4.675, 2.296], [0.0, 1.87, 2.296], [-4.858, 4.675, 2.296], [-6.478, 1.87, 2.296], [-1.619, 4.675, 2.296], [-3.239, 1.87, 2.296], [-6.478, 0.0, 2.929], [-8.097, 2.805, 2.929], [-3.239, 0.0, 2.929], [-4.858, 2.805, 2.929], [0.0, 0.0, 2.929], [-1.619, 2.805, 2.929], [-6.47, 0.01, 4.902], [-8.092, 2.81, 4.903], [-3.225, 0.003, 4.906], [-4.855, 2.809, 4.906], [0.009, 0.014, 4.899], [-1.601, 2.816, 4.906], [-8.093, 4.683, 5.524], [0.012, 1.873, 5.556], [-4.852, 4.684, 5.526], [-6.478, 1.877, 5.544], [-1.598, 4.685, 5.543], [-3.224, 1.881, 5.517], [-1.594, 2.831, 8.139], [-3.214, 0.022, 8.095], [-6.481, 1.887, 7.52], [-8.088, 4.695, 7.489], [-9.671, 0.01, 8.205], [-1.577, 4.703, 7.518], [0.021, 1.876, 7.532], [-4.847, 4.695, 7.502], [-3.211, 1.898, 7.492], [-4.843, 2.814, 8.099], [-6.482, 0.006, 8.144], [-8.093, 2.85, 8.166], [-1.587, 4.721, 10.781], [-9.641, 5.628, 10.185], [-6.463, 0.001, 10.113], [-3.211, 1.875, 10.792], [-8.101, 2.891, 10.134], [-9.689, 1.906, 10.768], [-4.827, 4.678, 10.672], [-4.839, 2.8, 10.083], [-1.585, 2.859, 10.118], [-3.222, 5.632, 10.068], [-8.039, 4.712, 11.079], [-6.474, 1.892, 10.698], [-1.839, 0.641, 13.097], [-3.406, 3.199, 13.21], [-7.49, 1.917, 13.18], [-7.976, -0.804, 13.732], [-5.525, -0.467, 13.356], [-10.15, -2.191, 13.717], [-2.024, 2.054, 15.497], [-9.538, 0.599, 15.381], [-4.639, 1.663, 15.382], [-6.921, 0.456, 15.533], [-7.409, -2.319, 15.902], [-2.643, -0.728, 15.875], [-5.268, -0.834, 17.319], [-10.165, -2.176, 17.236], [-5.907, 2.04, 17.732], [-1.021, 0.623, 17.778], [-3.264, 2.093, 17.971], [-8.104, 0.652, 18.005], [-7.475, -2.188, 19.344], [-2.64, -0.719, 19.342], [-4.812, -2.136, 19.767], [-9.716, -0.747, 19.703], [-5.5, 0.71, 19.958], [-0.713, 2.059, 19.959], [-3.376, 2.234, 21.795], [-8.216, 0.654, 21.527], [-4.061, -0.783, 21.653], [-8.975, -2.114, 21.626], [-1.472, -0.816, 22.128], [-6.318, -2.172, 22.065]]}}, {"contact_face": "(001)", "contact_strains_percent": [7.0, 3.1], "area_angstrom2": 27.3, "formula": "Co6In14O27Zn27", "electron_barrier_eV": -0.42, "hole_barrier_eV": 2.92, "interface_energy_J_per_m2": 0.83, "rough_electron_barrier_at_the_opposite_face_eV": 0.45, "k_mesh": [6, 6, 1], "largest_force_eV_per_angstrom": 0.075, "relaxation_settled": true, "thickest_mixed_layer_angstrom": 0.0, "contact_atoms": 20, "contact_atoms_over_3.6_angstrom_from_the_semiconductors": 15, "structure_from_the_learned_potential": {"lattice_angstrom": [[0.0, 5.61, 0.0], [-4.858, -2.805, 0.0], [0.841, 0.422, 38.943]], "species": ["In", "Co", "Co", "In", "In", "In", "O", "O", "O", "Zn", "Zn", "Zn", "O", "O", "O", "Zn", "Zn", "Zn", "O", "O", "O", "Zn", "Zn", "Zn", "O", "O", "O", "Zn", "Zn", "Zn", "O", "O", "O", "Zn", "Zn", "Zn", "O", "O", "O", "Zn", "Zn", "Zn", "O", "O", "O", "Zn", "Zn", "Zn", "O", "O", "O", "Zn", "Zn", "Zn", "O", "O", "O", "Zn", "Zn", "Zn", "In", "In", "In", "Co", "Co", "In", "In", "In", "In", "Co", "Co", "In", "In", "In"], "cartesian_positions_angstrom": [[-2.433, 1.398, -15.552], [-4.856, -0.005, -14.855], [-2.43, 4.195, -14.798], [-4.861, 2.801, -14.211], [-3.292, -0.091, -12.842], [-1.551, 2.881, -12.838], [-3.237, 0.002, -10.738], [-1.615, 2.803, -10.734], [-0.001, 5.612, -10.825], [-3.306, 1.91, -10.126], [-1.551, 4.718, -10.108], [-4.859, -1.017, -10.105], [-3.238, 1.871, -8.162], [-1.618, 4.676, -8.152], [0.002, 1.87, -8.149], [-4.855, 2.803, -7.495], [-3.238, 0.004, -7.511], [-1.622, 2.804, -7.512], [-3.239, 0.002, -5.545], [0.0, 0.001, -5.535], [-1.62, 2.806, -5.545], [-0.0, 1.873, -4.899], [-1.622, 4.674, -4.899], [-3.237, 1.869, -4.898], [0.0, 1.87, -2.929], [-1.619, 4.675, -2.929], [-3.239, 1.87, -2.929], [-3.239, 0.0, -2.296], [0.0, 0.0, -2.296], [-1.619, 2.805, -2.296], [-3.239, 0.0, -0.316], [0.0, 0.0, -0.316], [-1.619, 2.805, -0.316], [0.0, 1.87, 0.316], [-1.619, 4.675, 0.316], [-3.239, 1.87, 0.316], [0.0, 1.87, 2.296], [-1.619, 4.675, 2.296], [-3.239, 1.87, 2.296], [-3.239, 0.0, 2.929], [0.0, 0.0, 2.929], [-1.619, 2.805, 2.929], [-3.231, -0.005, 4.92], [-0.008, -0.005, 4.92], [-1.62, 2.813, 4.92], [-0.001, 1.868, 5.498], [-1.619, 4.673, 5.55], [-3.239, 1.868, 5.499], [-0.001, 1.867, 7.493], [-3.239, 1.868, 7.494], [-1.618, -0.937, 7.565], [-3.268, 0.013, 8.102], [-1.619, 2.769, 8.106], [-4.829, -2.791, 8.107], [-3.265, 0.009, 10.11], [-1.62, 2.775, 10.115], [-4.834, -2.794, 10.117], [-1.621, -0.938, 10.392], [-3.244, 1.858, 10.876], [-4.857, -0.929, 10.88], [-3.125, 1.952, 13.503], [-0.06, 1.692, 13.507], [-1.591, 4.625, 15.012], [-4.014, 3.223, 15.583], [-1.593, 1.812, 15.644], [-4.023, 0.414, 16.197], [-2.466, 3.22, 17.744], [-0.706, 0.421, 17.744], [-4.018, 0.414, 19.235], [-1.587, 4.627, 19.788], [-4.016, 3.22, 19.929], [-1.592, 1.821, 20.428], [-3.138, -0.974, 21.965], [-0.04, 4.614, 21.967]]}, "structure_relaxed_in_r2scan": {"lattice_angstrom": [[0.0, 5.61, 0.0], [-4.858, -2.805, 0.0], [0.852, 0.409, 39.21]], "species": ["In", "Co", "Co", "In", "In", "In", "O", "O", "O", "Zn", "Zn", "Zn", "O", "O", "O", "Zn", "Zn", "Zn", "O", "O", "O", "Zn", "Zn", "Zn", "O", "O", "O", "Zn", "Zn", "Zn", "O", "O", "O", "Zn", "Zn", "Zn", "O", "O", "O", "Zn", "Zn", "Zn", "O", "O", "O", "Zn", "Zn", "Zn", "O", "O", "O", "Zn", "Zn", "Zn", "O", "O", "O", "Zn", "Zn", "Zn", "In", "In", "In", "Co", "Co", "In", "In", "In", "In", "Co", "Co", "In", "In", "In"], "cartesian_positions_angstrom": [[-2.413, 1.383, -15.665], [-4.852, -0.026, -14.904], [-2.41, 4.216, -14.852], [-4.844, 2.796, -14.109], [-3.22, 0.021, -12.852], [-1.642, 2.775, -12.856], [-3.249, -0.007, -10.717], [-1.612, 2.814, -10.72], [-0.003, 5.612, -10.774], [-3.295, 1.905, -10.121], [-1.565, 4.714, -10.109], [-4.864, -1.004, -10.102], [-3.237, 1.871, -8.142], [-1.621, 4.676, -8.132], [-0.002, 1.872, -8.127], [-4.857, 2.804, -7.505], [-3.239, 0.004, -7.513], [-1.622, 2.806, -7.512], [-3.239, 0.001, -5.533], [0.0, 0.0, -5.529], [-1.62, 2.806, -5.532], [-0.0, 1.872, -4.909], [-1.621, 4.675, -4.909], [-3.238, 1.87, -4.907], [0.0, 1.87, -2.929], [-1.619, 4.675, -2.929], [-3.239, 1.87, -2.929], [-3.239, 0.0, -2.296], [0.0, 0.0, -2.296], [-1.619, 2.805, -2.296], [-3.239, 0.0, -0.316], [0.0, 0.0, -0.316], [-1.619, 2.805, -0.316], [0.0, 1.87, 0.316], [-1.619, 4.675, 0.316], [-3.239, 1.87, 0.316], [0.0, 1.87, 2.296], [-1.619, 4.675, 2.296], [-3.239, 1.87, 2.296], [-3.239, 0.0, 2.929], [0.0, 0.0, 2.929], [-1.619, 2.805, 2.929], [-3.231, -0.005, 4.911], [-0.009, -0.006, 4.91], [-1.62, 2.814, 4.91], [-0.001, 1.869, 5.5], [-1.619, 4.674, 5.556], [-3.24, 1.87, 5.501], [-0.002, 1.868, 7.48], [-3.239, 1.871, 7.48], [-1.618, -0.935, 7.556], [-3.272, 0.018, 8.106], [-1.62, 2.767, 8.115], [-4.825, -2.786, 8.119], [-3.264, 0.014, 10.096], [-1.618, 2.78, 10.105], [-4.832, -2.792, 10.111], [-1.62, -0.933, 10.381], [-3.236, 1.86, 10.88], [-4.852, -0.925, 10.878], [-3.138, 1.92, 13.5], [-0.026, 1.731, 13.496], [-1.581, 4.63, 14.953], [-4.015, 3.234, 15.6], [-1.577, 1.81, 15.647], [-4.01, 0.423, 16.298], [-2.46, 3.202, 17.769], [-0.725, 0.428, 17.768], [-4.044, 0.417, 19.333], [-1.598, 4.631, 19.949], [-4.061, 3.214, 20.05], [-1.629, 1.838, 20.522], [-3.148, -0.982, 22.18], [-0.008, 4.573, 22.18]]}}], "notes_on_the_results": {"notes": ["the relaxation of cell 1 stopped before it had settled, so those values aren't a fully relaxed interface's", "at electron barriers under 0.37 eV the Fermi level is inside r²SCAN's own conduction band, whose electrons may hold the barrier up", "the learned potential has this contact's own cell up to 6% from r²SCAN's, so its choice of cells, and the strain energy that the interface energy rests on, are less sure"]}, "run_times": ["structure search with the learned potential PET-MAD, 2 runs (74 to 148 atoms): 562 to 1,243 s each on 16 vCPUs (AMD EPYC).", "r²SCAN relaxation in our DFT code (148 atoms): 4,932 s on 16 vCPUs (AMD EPYC).", "r²SCAN single point in our DFT code (148 atoms): 1,747 s on 60 vCPUs (AMD EPYC).", "r²SCAN relaxation in our DFT code (74 atoms): 528 s on 16 vCPUs (AMD EPYC).", "r²SCAN single point in our DFT code (74 atoms): 291 s on 16 vCPUs (AMD EPYC)."]}